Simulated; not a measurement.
{"conductor": "Ta (bcc)", "space_group": "Im-3m (229)", "shape": "a free-standing wire along [111]", "atoms_in_the_bare_cut's_repeat": "Ta48", "nominal_diameter_nm_at_r²SCAN's_lattice": 1.97, "series": ["The wires of Ta (bcc) along [111]"], "about": "The ballistic conductance counts the channels that are open along the current, with the atoms at rest. It's the most that this perfect periodic structure could pass, with ideal contacts, and isn't a resistivity: a real line conducts far less once it's longer than a mean free path, and roughness can scatter its surface's states most.", "method": "Plane-wave PAW DFT in VASP, in r²SCAN, PBEsol and RPBE, at 450 eV, with the datasets Ta_pv, about 11 Å of vacuum and no dipole correction. The structure is r²SCAN's, and in PBEsol and RPBE it's scaled evenly to that method's own bulk volume, without being relaxed again. The self-consistent run, which gives the work function, has a Gaussian smearing of 0.06 eV, and k-points that span 60 Å or more. In its fixed potential we took the bands and their slopes at 66 k-points in r²SCAN, on a mesh that is 3 times as fine near the Fermi level. Our own script then continued each level linearly across its cell of that mesh, found the chemical potential at 300 K, and averaged the number of open channels over the electrons' energies. The bulk's values are calculated likewise, along the same direction. The nominal diameter and cross-section are those of a cylinder that holds the conductor's atoms at the bulk's mean volume for an atom. The excess energy is at 0 K, over as much of the bulk crystal as its atoms make. 1 fΩ m² is 10⁻¹⁵ Ω m², and one quantum is 77.5 µS.", "structure_found_by": "Of the round cuts of about this diameter through the crystal, we took the one that breaks the fewest bonds for its girth, by a count of bonds and not by DFT. It keeps r²SCAN's bulk lattice along its axis, in the shortest repeat. PBEsol relaxed all its atoms, both as cut and from a shaken start with no symmetry. The shaken one ended no lower, to within 13 meV, so r²SCAN then relaxed the other. Longer repeats and other packings weren't searched, so it needn't be the lowest form, and a real wire might reconstruct or break up. r²SCAN's relaxation has 0.1 eV of smearing, and k-points that span 40 Å or more. With those it also tried a start with parallel moments and one with mixed signs. The cell is 0.010 eV lower with moments, so it was relaxed again with them, and the other methods start from those. Each method's final run also started from larger moments, whose state is taken, with no further relaxation, if it's over 3 meV lower. A gain of under 30 meV must also pass 3 meV on denser k-points, unless the first start too reaches that state there. Another magnetic order may be lower still. We also relaxed it once more from the start that gave r²SCAN's second state, but that didn't end clearly lower, so it isn't used.", "tests": "Our sums gave free electrons' exact conductance within 1% in one, two and three dimensions, but they can miscount at a node or a small gap, usually upwards, unless the mesh there is very fine. Several metals' bulk conductances are within about 1% of those that a second code, our DFT code, gave by another method, and CoSi's and CuAl2's within 3%. A finer mesh moved most tested bulks' by at most about 1%. In six wires, of Cu, Ru, Mo, NiAl, CoSi and NbAs, a cutoff of 600 eV, 5 Å more vacuum or denser k-points in the self-consistent run moved r²SCAN's conductance by at most 1.3%, its excess energy by 0.2% and its work function by 0.09 eV (2%). Two other settings matter more. ", "lab_check": "The conductance hasn't been checked against measurements. The work functions missed our check, on 24 clean faces of ten elements, in films of 1.5 nm or more, against Derry, Kern and Worth's recommended values (as arXiv:1902.07811 quotes them). On average r²SCAN's were 0.28 eV (5.9%) off, PBEsol's 0.20 eV (4.2%) and RPBE's 0.41 eV (8.7%), mostly too low, where our mark was 5%. Their changes between faces were 38 to 43% off, against a mark of 35%, though about 89% had the right sign.", "doubts": ["Some of these results are doubtful; see the notes after them."], "results": {"r²SCAN": {"ballistic_conductance_along": {"[111]": {"in_quanta_of_2e2_over_h": 23.4, "per_area_of_the_cross_section_per_fOhm_m2": 0.597, "the_bulk's_per_fOhm_m2": 1.71, "over_the_bulk's": 0.35, "quanta_with_the_chemical_potential_shifted_by_eV": {"-0.2": 27.0, "-0.1": 25.6, "+0.1": 25.7, "+0.2": 28.3}, "percent_in_the_up_spin": 50, "conductivity_over_the_bulk's_if_all_states_had_one_lifetime": 0.172}}, "density_of_states_at_the_chemical_potential_per_eV_and_atom_of_the_conductor": 1.03, "the_bulk's_density_of_states": 1.22, "work_function_eV": 4.5, "excess_energy_eV_per_atom": 0.615, "excess_energy_per_nominal_surface_J_m2": 2.67, "moments_in_the_atoms'_spheres_muB": {"least": -0.19, "most": 0.2, "sum": 0.01}, "another_state_of_the_spins": {"from": "a start from the relaxation's moments, so the values above are from larger starting moments", "the_cell's_energy_over_the_state_above_eV": 0.018, "moments_muB": "none", "check": "With k-points that span 150 Å that start too ended in the lower state, to judge by its moments, so the lower state is taken.", "conductance_per_area_per_fOhm_m2": {"[111]": 0.655}}}, "PBEsol": {"lengths_scaled_by": 0.992, "ballistic_conductance_along": {"[111]": {"in_quanta_of_2e2_over_h": 27.0, "per_area_of_the_cross_section_per_fOhm_m2": 0.701, "the_bulk's_per_fOhm_m2": 1.8, "over_the_bulk's": 0.389, "quanta_with_the_chemical_potential_shifted_by_eV": {"-0.2": 30.9, "-0.1": 29.3, "+0.1": 29.3, "+0.2": 30.3}, "conductivity_over_the_bulk's_if_all_states_had_one_lifetime": 0.184}}, "density_of_states_at_the_chemical_potential_per_eV_and_atom_of_the_conductor": 1.17, "the_bulk's_density_of_states": 1.26, "work_function_eV": 4.52, "excess_energy_eV_per_atom": 0.619, "excess_energy_per_nominal_surface_J_m2": 2.73, "moments_in_the_atoms'_spheres_muB": "none"}, "RPBE": {"lengths_scaled_by": 1.0092, "ballistic_conductance_along": {"[111]": {"in_quanta_of_2e2_over_h": 25.6, "per_area_of_the_cross_section_per_fOhm_m2": 0.641, "the_bulk's_per_fOhm_m2": 1.69, "over_the_bulk's": 0.379, "quanta_with_the_chemical_potential_shifted_by_eV": {"-0.2": 29.2, "-0.1": 27.8, "+0.1": 28.5, "+0.2": 29.4}, "conductivity_over_the_bulk's_if_all_states_had_one_lifetime": 0.188}}, "density_of_states_at_the_chemical_potential_per_eV_and_atom_of_the_conductor": 1.15, "the_bulk's_density_of_states": 1.33, "work_function_eV": 4.31, "excess_energy_eV_per_atom": 0.546, "excess_energy_per_nominal_surface_J_m2": 2.33, "moments_in_the_atoms'_spheres_muB": "none"}}, "agreement_on_the_conductance_per_area": {"[111]": {"range_across_methods_as_percent_of_their_mean": 16, "it_is": "below the bulk's in every method"}}, "inside_the_wire": {"about": "In r²SCAN. The shares of the conductance along [111] weigh each state by its projections on the atoms' spheres, which favour d orbitals.", "a_bond_joins_atoms_of_the_ideal_cut_within_A": 3.44, "percent_of_the_bulk's_bonds_lost": 14, "mean_change_in_a_bond's_length_percent": -1.3, "widest_distance_across_between_nuclei_A": 18.4, "percent_of_atoms_that_lost_a_bond": 44, "percent_of_the_conductance_on_those": 49}, "structure_in_r²SCAN": {"repeat_A": [[2.8655, 0.0, 0.0]], "currents'_directions": {"[111]": [1.0, 0.0, 0.0]}, "atoms_A": [["Ta", 1.91, 7.5, 11.451], ["Ta", 0.0, 6.167, 13.76], ["Ta", 0.955, 8.833, 13.76], ["Ta", 0.955, 4.793, 11.427], ["Ta", 0.0, 10.207, 11.427], ["Ta", 1.91, 7.5, 16.116], ["Ta", -0.004, 6.143, 9.122], ["Ta", 0.959, 8.857, 9.122], ["Ta", 1.914, 3.471, 13.75], ["Ta", 1.906, 11.529, 13.75], ["Ta", 0.004, 10.172, 16.1], ["Ta", 0.951, 4.828, 16.1], ["Ta", 1.929, 3.442, 9.106], ["Ta", 1.892, 11.558, 9.106], ["Ta", -0.018, 2.107, 11.418], ["Ta", 0.973, 12.893, 11.418], ["Ta", 1.91, 7.5, 6.807], ["Ta", 0.937, 8.834, 18.447], ["Ta", 0.018, 6.165, 18.447], ["Ta", 0.955, 12.855, 16.082], ["Ta", -0.028, 10.174, 6.832], ["Ta", 0.0, 2.145, 16.082], ["Ta", 0.983, 4.826, 6.832], ["Ta", 0.927, 0.829, 13.754], ["Ta", 0.028, 14.171, 13.754], ["Ta", 1.882, 11.497, 18.386], ["Ta", 1.938, 3.503, 18.386], ["Ta", 0.956, 0.84, 9.146], ["Ta", 0.0, 14.16, 9.145], ["Ta", 0.053, 2.193, 6.806], ["Ta", 0.902, 12.807, 6.806], ["Ta", 1.858, -0.509, 11.487], ["Ta", 1.964, 15.509, 11.487], ["Ta", 1.91, 7.5, 20.68], ["Ta", 0.909, 8.841, 4.559], ["Ta", 0.046, 6.159, 4.559], ["Ta", -0.053, 10.202, 20.679], ["Ta", 1.008, 4.797, 20.679], ["Ta", 1.956, 15.472, 16.045], ["Ta", 1.865, -0.472, 16.045], ["Ta", -0.046, 14.131, 18.367], ["Ta", 1.001, 0.869, 18.367], ["Ta", 1.99, 3.586, 4.65], ["Ta", 1.83, 11.414, 4.65], ["Ta", -0.08, -1.68, 13.771], ["Ta", 1.035, 16.68, 13.771], ["Ta", 0.875, 12.766, 20.55], ["Ta", 0.08, 2.234, 20.55]], "their_moments_muB": [0.0, 0.0, 0.0, 0.0, 0.0, 0.0, -0.01, 0.01, 0.01, -0.01, 0.01, -0.01, 0.0, 0.0, 0.0, 0.0, 0.0, 0.0, 0.0, 0.0, 0.0, 0.0, 0.0, 0.0, 0.0, 0.0, 0.0, 0.0, 0.0, -0.02, 0.02, 0.02, -0.02, 0.0, 0.01, -0.01, 0.02, -0.02, -0.01, 0.01, 0.01, -0.01, 0.15, -0.15, -0.15, 0.15, -0.15, 0.15]}, "notes_on_the_results": {"doubts": ["It has moments in r²SCAN, unlike the bulk in these runs. r²SCAN tends to overestimate a metal's moments, so they may be too large or spurious.", "The largest moment in r²SCAN was 0.15 μB in the relaxation, and 0.01 μB in a final run from those moments, with a narrower smearing and denser k-points, so the moments are unsure.", "The methods differ by over half on the largest moment, which is part of their spread.", "In r²SCAN two starts ended in different states of the spins. "]}, "run_times": ["r²SCAN relaxation of a bulk crystal, in VASP, 2 runs (1 atoms): 11 to 31 s each on 16 vCPUs (AMD EPYC, Intel Xeon).", "r²SCAN bands of a bulk crystal, in VASP (1 atoms): 319 s on 16 vCPUs (Intel Xeon).", "PBEsol relaxation of a bulk crystal, in VASP, 2 runs (1 atoms): 5 to 12 s each on 16 vCPUs (AMD EPYC, Intel Xeon).", "PBEsol bands of a bulk crystal, in VASP (1 atoms): 77 s on 16 vCPUs (AMD EPYC).", "RPBE relaxation of a bulk crystal, in VASP, 2 runs (1 atoms): 8 to 14 s each on 16 vCPUs (AMD EPYC).", "RPBE bands of a bulk crystal, in VASP (1 atoms): 88 s on 16 vCPUs (AMD EPYC).", "PBEsol relaxation of a wire, in VASP, 2 runs (48 atoms): 4,762 to 6,670 s each on 32 vCPUs (Intel Xeon).", "r²SCAN relaxation of a wire, in VASP, 2 runs (48 atoms): 3,131 to 9,039 s each on 32 vCPUs (AMD EPYC, Intel Xeon).", "r²SCAN single point of a wire, in VASP, 6 runs (48 atoms): 3,933 to 26,985 s each on 32 vCPUs (AMD EPYC, Intel Xeon).", "r²SCAN bands of a wire, in VASP, 2 runs (48 atoms): 32,184 to 33,124 s each on 32 vCPUs (AMD EPYC).", "r²SCAN single point of a bulk crystal, in VASP (1 atoms): 55 s on 16 vCPUs (AMD EPYC).", "PBEsol bands of a wire, in VASP (48 atoms): 16,474 s on 32 vCPUs (AMD EPYC).", "PBEsol single point of a wire, in VASP (48 atoms): 2,854 s on 32 vCPUs (AMD EPYC).", "PBEsol single point of a bulk crystal, in VASP (1 atoms): 21 s on 16 vCPUs (AMD EPYC).", "RPBE bands of a wire, in VASP (48 atoms): 13,324 s on 32 vCPUs (AMD EPYC).", "RPBE single point of a wire, in VASP (48 atoms): 2,397 s on 32 vCPUs (AMD EPYC).", "RPBE single point of a bulk crystal, in VASP (1 atoms): 16 s on 16 vCPUs (AMD EPYC).", "r²SCAN relaxation and then bands of a wire, in VASP (48 atoms): 40,568 s on 32 vCPUs (AMD EPYC)."]}